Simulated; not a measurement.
{"formula": "ErZn12", "space_group": "I4/mmm", "property": "relaxed structure and formation energy", "method": {"name": "r²SCAN", "program": "our DFT code", "known_error": "On compounds of trivalent lanthanides with 4f in the core in our tests, it missed measured volumes by 1.5% and five formation enthalpies by 0.1 eV per atom on average. Its competing phases and elements may have used one too. Put on one zero, their energies agreed within 0.13 meV per atom in nine of ten, but about one magnetic run in fifty ended in another state."}, "notes": ["A learned potential took the relaxation's first steps, and DFT finished it. No distortion of lower symmetry was looked for, except any that an order of spins or orbitals brings, so the crystal may be unstable against one.", "The hull is built from a list of measured and predicted phases of these elements, in the same method. Most of those were relaxed by a learned potential and then loosely by DFT, which in a few left the potential's cell as it was.", "The states at the Fermi level are averaged over about 0.1 eV.", "A label such as Zn1 counts that element's sites, in the structure's order.", "The formation energy is relative to hcp Er (taken without spin, though weak 5d moments would lower it by about 20 meV per atom) and hcp Zn.", "Our list of phases has no other structure of this formula, so none was compared.", "Er is calculated as trivalent, with its 4f electrons held in the core, so their moment and levels are left out. Its PAW file is pslibrary's, regenerated with an added f projector that was set by agreement with VASP.", "Holding 4f in the core leaves false steps in formation energy from one lanthanide to the next. The energy above the hull mostly cancels these steps. A frozen 4f shell overstates the lanthanides' contraction. In our r²SCAN tests against measured cells, insulators' volumes were typically 2% too large with Pr or Nd and 1 to 2% too small with Dy to Tm, against 0.5% too large with Y, La or Lu."], "structure": {"cell": {"a": 8.725, "c": 5.112}, "sites": [["Er", "2a", 0, 0, 0], ["Zn", "8f", 0.25, 0.25, 0.25], ["Zn", "8i", 0.354, 0, 0], ["Zn", "8j", 0.2831, 0.5, 0]], "relaxed_in": "r²SCAN", "before_relaxation": {"source": "a measured one from the Crystallography Open Database", "space_group": "I4/mmm", "cell": {"a": 8.85, "c": 5.195}, "sites": [["Er", "2a", 0, 0, 0], ["Zn", "8f", 0.25, 0.25, 0.25], ["Zn", "8i", 0.361, 0, 0], ["Zn", "8j", 0.277, 0.5, 0]]}}, "values": {"formation_energy_eV_per_atom": -0.206, "energy_above_hull_meV_per_atom": 0, "band_gap_eV": 0.0, "states_at_fermi_level_per_eV_per_atom": 0.18, "unenhanced_sommerfeld_coefficient_mJ_per_K2_per_mol_of_atoms": 0.42, "density_g_per_cm3": 8.12, "volume_Å3_per_atom": 14.97, "magnetic_order_without_4f_moments": "none", "dimensions_of_bonding": 3, "is_polar": false, "nearest_neighbours_Å": {"Zn–Zn": 2.54, "Er–Zn": 3.09}, "neighbours": {"Er": "20 Zn (4 at 3.09, 8 at 3.18 and 8 at 3.34 Å)", "Zn1": "10 Zn (4 at 2.54, 2 at 2.56 and 4 at 2.69 Å) and 2 Er at 3.34 Å [icosahedron]", "Zn2": "13 Zn at 2.55 to 3.13 Å and 1 Er at 3.09 Å", "Zn3": "10 Zn at 2.54 to 2.82 Å and 2 Er at 3.18 Å [distorted icosahedron]"}, "lowest_mixture_of_other_formulas": [{"formula": "ErZn11", "space_group": "I4_1/amd", "share_of_atoms": 0.923, "formation_energy_eV_per_atom": -0.216, "structure_is_by_analogy": true}, {"formula": "Zn", "share_of_atoms": 0.077}], "energy_above_that_mixture_meV_per_atom": -6}, "measured": ["Measured at an unlisted temperature: a = 8.850 Å and c = 5.195 Å (Izvestiya Akademii Nauk SSSR, Neorganicheskie Materialy 1, 1547, 1965; COD 1524775). The relaxed volume is 4.4% smaller. In the measured cell, the relaxed fractional coordinates put every atom within 0.07 Å of its measured place.", "Measured: volume 15.65 Å³/atom (diffraction)."], "notes_on_the_results": {"notes": ["The relaxed crystal is itself among the listed phases, one from the Materials Project, and the Materials Project or the COD lists a sample in its space group.", "No lower state came from starting with parallel spins."]}, "run_times": {"relaxation_and_ground_state": ["The learned potential PET-OMat, first guess at the structure, which DFT may not use (13 atoms): 8 s on 4 vCPUs (AMD EPYC).", "Our DFT code, r²SCAN single point, 5 runs (13 atoms): from 11 s (160 k-points, light settings) to 26 s (500 k-points) on 4 vCPUs (AMD EPYC), summing to 73 s.", "Our DFT code, r²SCAN relaxation, 2 runs (13 atoms): 11 s (180 k-points, 6 steps) and 13 s (500 k-points, 5 steps) on 16 vCPUs (AMD EPYC).", "Our DFT code, r²SCAN single point with band energies (13 atoms, 256 k-points, bands at 140 k-points): 12 s on 16 vCPUs (AMD EPYC).", "Together these used 15 vCPU-minutes."]}}